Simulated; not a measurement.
{"formula": "CaMgSnAs2", "space_group": "Cmc2_1", "property": "effective masses", "method": {"name": "r²SCAN+rVV10 without spin–orbit coupling or phonons, as the bare bands' conductivity masses, averaged over each edge's carriers at 300 K", "program": "The DFT code and BoltzTraP2 26.3.1", "known_error": "In our tests against HSE06 with spin–orbit coupling, r²SCAN's mean masses were 8% off for the electrons of 12 semiconductors and 13% off for the holes of nine, which were mostly too light."}, "notes": ["A carrier's mass is the harmonic mean over directions.", "The distance to the next band is the least at one k-point, among the states within 0.1 eV of the edge.", "Spin–orbit coupling on its heavy atoms can change the masses markedly.", "Coordinates of k are in the reciprocal axes of the conventional cell."], "caution": "The crystal's structure or ground state is in some doubt; see the notes after the results.", "values": {"electron_mass_mₑ": 0.27, "electron_masses_by_direction_mₑ": {"along a": 0.16, "along c": 0.38, "along b": 0.48}, "electron_density_of_states_mass_mₑ": 0.94, "effective_density_of_conduction_states_at_300_K_per_cm3": 2.3e+19, "conduction_bottom_at": "near k = (0, 0.54, 0.27)", "distance_to_the_next_conduction_band_eV": 0.0, "hole_mass_mₑ": 0.66, "hole_masses_by_direction_mₑ": {"along b": 0.42, "along a": 0.78, "along c": 1.1}, "hole_density_of_states_mass_mₑ": 1.1, "effective_density_of_valence_states_at_300_K_per_cm3": 2.8e+19, "valence_top_at": "near k = (0, 0, 0.29)", "distance_to_the_next_valence_band_eV": 0.15}, "structure": {"cell": {"a": 4.16, "b": 14.553, "c": 8.519}, "sites": [["Ca", "4a", 0, 0.1733, 0], ["Mg", "4a", 0, 0.4027, 0.18], ["Sn", "4a", 0, 0.09, 0.3652], ["As", "4a", 0, 0.2018, 0.6296], ["As", "4a", 0, 0.4749, 0.4593]], "relaxed_in": "r²SCAN+rVV10", "starting_structure": "a calculated one from the Open Quantum Materials Database"}, "ground_state": {"method": "r²SCAN+rVV10", "program": "dft", "energy_above_hull_meV_per_atom": 89, "magnetic_order": "none"}, "notes_on_the_results": {"notes": ["The remaining notes are on the crystal's structure and ground state.", "At its size, the gap in r²SCAN+rVV10 is typically 20 to 40% too narrow, by our tests, and can be under half the real one."]}, "run_times": {"this_property": ["r²SCAN+rVV10 single point with band energies, 6 runs (10 atoms, 40 k-points): from 12 s (bands at 56 k-points) to 38 s (bands at 320 k-points) on 16 vCPUs, summing to 2.1 min.", "r²SCAN+rVV10 single point with band energies (10 atoms, 40 k-points, bands at 1 k-point): 11 s on 4 vCPUs (AMD EPYC).", "BoltzTraP2, band interpolation and Boltzmann transport (10 atoms, 4 bands, 785 irreducible k-points): 25 s on 4 vCPUs (Intel Xeon).", "Together these used 37 vCPU-minutes."]}}